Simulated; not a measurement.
{"formula": "YFe2Ga2B", "space_group": "P4/mmm", "property": "optical response and colour of a metal", "method": {"name": "r²SCAN", "program": "dft", "known_error": "In our tests on 21 metals, its reflectance near 633 nm missed the measured one by 4 percentage points in the median, but by 19 to 28 in copper, TiN and AuAl₂, and in an earlier test by 38 in VN."}, "notes": ["The spectrum is that of independent particles, without local fields or spin–orbit coupling. The free electrons' damping isn't calculated, but taken as 0.1 eV. The transitions between bands are smeared by 0.1 eV, and their lifetimes, which would smooth peaks and dips, are left out.", "A reflectance is a flat surface's at normal incidence, and the colour is that of its mirror reflection in daylight. They and ε are means over polarisations. The film is free-standing and has that mean ε, and the sunlight is AM1.5G. The sphere is far smaller than the wavelength, and a value for a range is a mean over photon energy. The dip is the lowest clear local minimum from 390 to 750 nm, and its place is only rough.", "These are the figures of the magnetic order that is given, and can change much with that order. The plasma energy and colour can be far off if the moments are false. Its magnetic order, with its orbitals, has less symmetry than the structure, and so adds to any difference between polarisations. Domains, or warmth, would average that part out.", "The lowest plasmon is taken as the first energy at which ε₁ rises through zero with an ε₂ under 2, or under 5 if that zero is sharp. The strongest peak of energy loss can lie far higher. Over 8 eV ε₁ often grazes zero, so the plasmon can be many eV wide, and another zero could have counted. Its energy hasn't been tested against measurement.", "The remaining notes are on the crystal's structure and ground state.", "r²SCAN puts the magnetic metals Cr, Fe and Co too low in energy beside many of their compounds, so one that has been made can seem unstable, most of all where that element is among its competing phases.", "r²SCAN can give a metal moments that are too large, or that the real one lacks, and can choose the wrong order."], "caution": "The crystal's structure or ground state is in some doubt; see the notes after the results.", "values": {"unscreened_plasma_energy_of_free_electrons_eV": 2.21, "polarisation_of_plasmon_and_onset": "across c", "lowest_plasmon_eV": 15.24, "interband_onset_eV": null, "reflectance_percent": {"450 nm": 42, "550 nm": 43, "633 nm": 44, "650 nm": 45}, "permittivity_at_633_nm": {"ε1": 3.0, "ε2": 14}, "dip_in_reflectance": {"wavelength_nm": 420, "reflectance_percent": 39}, "interband_ε2": {"0.5 eV": 77, "0.75 eV": 45, "1 eV": 32, "1.25 eV": 22, "1.5 eV": 18, "2 eV": 14, "3 eV": 12, "5 eV": 10}, "colour_CIELAB": {"L*": 72, "a*": -1, "b*": 1, "C*": 2}, "sunlight_absorbed_by_an_opaque_piece_percent": 49, "daylight_through_a_10_nm_film_percent": 32, "width_of_hyperbolic_range_eV": null, "absorption_of_a_small_sphere_in_water_um2_per_um3": {"400 to 700 nm": 15, "700 to 1350 nm": 7.0}, "mean_interband_ε2_from_800_to_2500_nm": 35}, "structure": {"cell": {"a": 4.005, "c": 5.45}, "sites": [["Y", "1a", 0, 0, 0], ["Fe", "2e", 0, 0.5, 0.5], ["Ga", "2h", 0.5, 0.5, 0.2292], ["B", "1b", 0, 0, 0.5]], "relaxed_in": "r²SCAN", "starting_structure": "a calculated one from the Alexandria database"}, "ground_state": {"method": "r²SCAN", "program": "dft", "energy_above_hull_meV_per_atom": 123, "magnetic_order": "antiferromagnetic"}, "notes_on_the_results": {"notes": ["The free electrons' plasma energy is 2.21 eV (2.3 across c and 2.0 along c). The plasmon is given for light polarised across c, where the crystal conducts best. That polarisation's ε₁ first rises through zero at 0.38 eV, but with an ε₂ of 81 that is too damped to count as a plasmon. The lowest zero that is sharp, or has little loss, is the plasmon at 15.24 eV.", "For light polarised across c, the ε₂ of the transitions between bands is already over 1 at 0.3 eV, the lowest energy that is looked at, so no onset is given. A clear window, in which it stays under 1 just above the plasmon, is looked for only where the plasmon lies under 5 eV.", "At 633 nm, depending on the polarisation, the reflectance runs from 41 to 48%, a contrast of 7 points.", "The absorption of a small sphere of it in water has no strong, clear peak between 0.5 and 5 eV, but rises to 47 μm² per μm³ by 5 eV. The sphere's plasmon needs ε₁ near −3.5 and a small ε₂.", "From 4.31 eV to 5.88 eV, ε₁ is negative for one polarisation and positive for another, and that is the widest of several such stretches. But to count as hyperbolic it has to be larger in size than ε₂ in both, and no such range is 0.05 eV wide. Within that stretch it comes nearest at 5.40 eV, where ε is 0.50 + 8.8i across c and −2.5 + 11i along c.", "The order of its spins splits polarisations that the structure makes alike, so its contrast between polarisations and any hyperbolic range may owe something to that order, and aren't given as values.", "The remaining notes are on the crystal's structure and ground state.", "In its magnetic order, a distortion strains the crystal by up to 1.2%, which is averaged out in the structure that is given."]}, "run_times": {"this_property": ["r²SCAN single point with independent-particle optics (12 atoms, 504 k-points, 252-point k-mesh for the optics, 158 bands, k·p interpolation between the k-points, spin-polarised): 82 s on 16 vCPUs (AMD EPYC)."]}}